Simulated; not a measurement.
{"material": "amorphous Hf₈₅La₁₅ oxynitride with 38% N", "family": "amorphous high-κ oxides", "design": {"base": "Hf", "second": "La", "second_percent": 15, "third": null, "third_percent": 0, "fourth": null, "fourth_percent": 0, "nitrogen": 38}, "nominal_atomic_percent": {"Hf": 32.47, "La": 5.73, "N": 23.48, "O": 38.31}, "method": "The learned potential PET-MAD-S 1.6 cooled 6 melts of about 102 atoms (starting temperature 4400 to 4500 K) at 97 to 99 K/ps, with its pressure corrected to DFT's, to 45% of their starting temperature, and then to 300 K in a few ps. r²SCAN+rVV10 then relaxed each glass's atoms and volume at 0 K. Springs kept the hot anions from pairing. So fast a quench leaves more disorder than a real glass has, and the composition may really crystallise or unmix. VASP then calculated the cells in r²SCAN+rVV10 at one k-point, without spin. A cell counts as relaxed if no force is over 0.15 eV/Å. A learned potential proposes how the ions follow a strain or a field, and directions in which it slides are pinned. That can leave one cell's modulus a fifth too high. The moduli are Voigt's averages, an upper bound. Neighbours are counted within 1.32 times the cation's usual distance to its three nearest anions, and their means are over the cations. The mean bond length averages each kind of bond's median. The formation energy is from the elements' crystals and molecules, whose runs had their own cutoff and k-meshes, with no correction. The electrons' responses are plain r²SCAN's. The spectrum is of independent electrons on a finer mesh, with the empty bands raised by HSE06's shift. Tauc's line is fitted where α is 30,000 to 200,000 per cm, and no gap is given where it ends well below the cells' lowest transitions. The index is at 633 nm, from ε∞ in a finite field, with that spectrum's dispersion.", "check_against_measurements": {"summary": "Against measurements on dense films and bulk glasses of oxides and oxynitrides, this method's mean error, and its root-mean-square error in a change, were: density 1% low and 5% (45 cases); Young's modulus 18% low and 21% (29 cases); index 1% high and 3% (34 cases); dielectric constant κ 3% low and 37% (76 cases); Tauc gap 13% low and 23% (31 cases, and 1 with no value). Over amorphous materials of all sorts, they were 1% high and 2% for 50 bond lengths, and 1% high and 13% for 53 coordination numbers. No formation energy or thermal conductivity was compared.", "properties": {"density": {"bar": "met", "least_change_taken_as_resolved": "12%"}, "Young's modulus": {"bar": "missed, with an error in a change of 21% (23% among films), against a bar of 11% and 64% for predicting no change", "least_change_taken_as_resolved": "26%"}, "refractive index": {"bar": "missed, with an error in a change of 4.1% among films, against a bar of 3.5% and 19% for predicting no change", "least_change_taken_as_resolved": "7%"}, "dielectric constant κ": {"bar": "missed, with an error in a change of 37% (45% among films), against a bar of 15% and 90% for predicting no change", "least_change_taken_as_resolved": "57%"}, "Tauc gap": {"bar": "missed, with an error in a change of 23%, against a bar of 9% and 39% for predicting no change", "least_change_taken_as_resolved": "26%"}, "mean bond length": {"bar": "missed, with an error in a change of 2.7% among films, against a bar of 2% and 22% for predicting no change", "least_change_taken_as_resolved": "4%"}, "mean coordination number": {"bar": "missed, with an error in a change of 13% (15% among films), against a bar of 10% and 69% for predicting no change", "least_change_taken_as_resolved": "17%"}}}, "density_g_per_cm3": {"mean": 9.285, "standard_error": 0.073, "cells": 6}, "youngs_modulus_gpa": {"mean": 146.011, "standard_error": 7.344, "cells": 6}, "refractive_index": {"mean": 2.373, "standard_error": 0.014, "cells": 4}, "static_dielectric_constant": {"mean": 24.978, "standard_error": 1.574, "cells": 4}, "tauc_gap_ev": {"mean": 3.597, "standard_error": 0.049, "cells": 4}, "mean_coordination": {"mean": 6.12, "standard_error": 0.065, "cells": 6}, "mean_bond_length_angstrom": {"mean": 2.2, "standard_error": 0.006, "cells": 6}, "formation_energy_ev_per_atom": {"mean": -2.943, "standard_error": 0.006, "cells": 6}, "reuss_lower_bound_on_youngs_modulus_gpa": 135.303, "neighbours": {"Hf": {"N": {"number": 2.53, "median_distance_angstrom": 2.125}, "O": {"number": 3.409, "median_distance_angstrom": 2.128}}, "La": {"N": {"number": 2.2, "median_distance_angstrom": 2.588}, "O": {"number": 4.943, "median_distance_angstrom": 2.522}}, "N": {"Hf": {"number": 3.503, "median_distance_angstrom": 2.125}, "La": {"number": 0.538, "median_distance_angstrom": 2.588}}, "O": {"Hf": {"number": 2.885, "median_distance_angstrom": 2.128}, "La": {"number": 0.739, "median_distance_angstrom": 2.522}}}, "spectrum": {"note": "Near and below the gap it includes the defect states that so fast a quench leaves.", "photon_energy_ev": [2.6, 3.1, 3.6, 4.1, 4.6, 5.1, 5.6, 6.1, 6.6], "epsilon_2": [0.0, 0.001, 0.071, 0.577, 1.872, 3.234, 4.432, 5.252, 5.602]}, "notes_on_the_results": {"remarks": ["HSE06's highest filled and lowest empty levels at Γ, which may be a defect's, lie 3.84, 3.58, 3.09, 3.51 eV apart in the cells. It puts the six levels on each side of the gap 0.82 eV further apart, on average, than r²SCAN does.", "Tauc's line is fitted to the cells' mean r²SCAN spectrum of independent electrons, raised by that much, where α is 30,000 to 200,000 cm⁻¹. α first reaches 10,000 cm⁻¹ at 3.75 eV and 100,000 cm⁻¹ at 4.45 eV.", "The cells' own indices are 2.376, 2.335, 2.401, 2.380, and those cells' mean density is 9.327 g/cm³."]}, "run_times": ["melt and quench on the learned potential PET-MAD-S 1.6 (with VASP's single points, to correct its pressure), 6 runs (100 to 102 atoms): 4,204 to 6,173 s each on 4 vCPUs (Intel Xeon).", "r²SCAN+rVV10 relaxation in VASP, 6 runs (100 to 102 atoms): 1,071 to 7,020 s each on 16 vCPUs (AMD EPYC, Intel Xeon).", "r²SCAN response to a field in VASP, 4 runs (102 atoms): 1,774 to 4,652 s each on 16 vCPUs (AMD EPYC, Intel Xeon).", "r²SCAN+rVV10 force constants in VASP, 4 runs (102 atoms): 1,076 to 1,213 s each on 16 vCPUs (AMD EPYC).", "r²SCAN+rVV10 elastic constants in VASP, 6 runs (100 to 102 atoms): 1,475 to 2,035 s each on 16 vCPUs (AMD EPYC).", "HSE06 levels in VASP, 4 runs (102 atoms): 472 to 572 s each on 16 vCPUs (AMD EPYC).", "r²SCAN optical spectrum in VASP, 4 runs (102 atoms): 1,140 to 1,505 s each on 16 vCPUs (AMD EPYC)."]}